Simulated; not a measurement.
{"formula": "CeCrB4", "space_group": "Pbam", "property": "orbital make-up of the electronic states", "method": {"name": "r²SCAN, with Löwdin's projections of the states", "program": "our DFT code", "known_error": "In our tests on 61 crystals, our DFT code and VASP agreed within 0.05 eV on a centre and 1 point on a share nine times in ten, but another choice of orbitals often changes a share by 10 to 60% of itself, and typically moves a centre by 0.1 eV, or by 0.3 for an early metal's d and 0.7 for a metal's p."}, "notes": ["Our DFT code projects the states on free atoms' orbitals, made orthogonal by Löwdin's method, and our own script averages over energy, so counts and shares are approximate.", "A shell's centre is the mean energy of the middle 80% of its filled states, over all its element's atoms, and its marks are the means around their 10% and 90% points. Its count includes its share of the bonds, so a formally empty shell has one too.", "Energies are from the Fermi level, and states are counted down to −12 eV, or −17 for Ce 5d, Cr 3d and B 2p. A shell may have gaps between its marks, so its centre is a mean and needn't be a level. Weight in a distant band can pull a mark far out, and the centre too.", "Densities of states are of both spins, and are converged to about 5%, except beside narrow peaks and in dips. Those at the Fermi level are averaged over about 0.1 eV, so beside a steep edge they take in its tail.", "The rest of the states lies in shells that aren't named, such as most elements' outer s, or in no orbital, as between the atoms. Most metals' empty p shells aren't projected on, so their neighbours' counts and shares take in part of that weight.", "The d shell of Ce is wide enough to take in part of the neighbours' states, so its weight in the filled states and at the Fermi level can be too high.", "These states are calculated without spin–orbit coupling, which would split Ce 4f.", "The remaining notes are on the crystal's structure and ground state.", "r²SCAN leaves the 4f electron of trivalent Ce at the Fermi level, which can make an insulator a metal. A partly filled 4f shell has several states in r²SCAN, and a calculation can end in one that is up to 0.1 eV per atom above the lowest.", "r²SCAN can give a metal moments that are too large, or that the real one lacks, and can choose the wrong order."], "structure": {"cell": {"a": 5.99, "b": 11.583, "c": 3.55}, "sites": [["Ce", "4g", 0.1227, 0.1514, 0], ["Cr", "4g", 0.1265, 0.4157, 0], ["B", "4h", 0.0272, 0.6896, 0.5], ["B", "4h", 0.1124, 0.5457, 0.5], ["B", "4h", 0.1395, 0.9675, 0.5], ["B", "4h", 0.2199, 0.816, 0.5]], "relaxed_in": "r²SCAN", "starting_structure": "a calculated one from the Materials Project"}, "values": {"filled_shells": {"Ce 5d": {"electrons_per_atom": 2.4, "centre_eV": -3.94, "lower_mark_eV": -9.4, "upper_mark_eV": -0.9}, "Ce 4f": {"electrons_per_atom": 1.0, "centre_eV": -1.27, "lower_mark_eV": -4.0, "upper_mark_eV": -0.1}, "Cr 3d": {"electrons_per_atom": 4.9, "centre_eV": -2.68, "lower_mark_eV": -6.1, "upper_mark_eV": -1.1}, "B 2p": {"electrons_per_atom": 2.4, "centre_eV": -4.28, "lower_mark_eV": -9.0, "upper_mark_eV": -1.9}}, "states_at_the_fermi_level_per_eV_per_atom": 0.62, "mean_states_per_eV_per_atom_in_ranges_from_the_fermi_level": {"−1.5 to 0 eV": 0.22, "−0.3 to 0 eV": 0.38, "0 to 0.3 eV": 1.11, "0 to 1.5 eV": 1.71}, "shares_at_the_fermi_level_percent": {"Ce 4f": 49, "Cr 3d": 27, "Ce 5d": 11, "B 2p": 10, "the rest": 2}, "states_at_the_fermi_level_per_eV_per_atom_of_its_element": {"Ce 5d": 0.41, "Ce 4f": 1.84, "Cr 3d": 1.02, "B 2p": 0.097}}, "ground_state": {"method": "r²SCAN", "program": "our DFT code", "energy_above_hull_meV_per_atom": 0, "magnetic_order": "antiferromagnetic"}, "notes_on_the_results": {"notes": ["Within 1.5 eV of the Fermi level the density of states, per eV and atom and averaged over about 0.1 eV, is highest (3.83) at +0.70 eV. It stays above half of that from +0.48 to +0.97 eV. Within 1.5 eV of the Fermi level it is lowest (0.055) at −0.65 eV."]}, "run_times": {"this_property": ["Our DFT code, r²SCAN single point with density of states (24 atoms, 180 k-points, 1,254-point k-mesh for the density of states, spin-polarised): 4.0 min on 16 vCPUs (AMD EPYC)."]}}